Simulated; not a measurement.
{"material": "amorphous Si₆₈B₂₂Mg₁₀ oxide", "family": "silicate glasses and oxynitrides", "design": {"base": "Si", "second": "Mg", "second_percent": 10, "third": "B", "third_percent": 22, "fourth": null, "fourth_percent": 0, "nitrogen": 0}, "nominal_atomic_percent": {"B": 7.89, "Mg": 3.58, "O": 64.16, "Si": 24.37}, "method": "One cell of this glass, which learned potentials quenched from the melt and DFT then relaxed. One cell's values scatter about the glass's. Springs kept the hot anions from pairing. So fast a quench leaves more disorder than a real glass has, and the composition may really crystallise or unmix. VASP then calculated the cells in r²SCAN+rVV10 at one k-point, without spin. A cell counts as relaxed if no force is over 0.15 eV/Å. A learned potential proposes how the ions follow a strain or a field, and directions in which it slides are pinned. That can leave one cell's modulus a fifth too high. The moduli are Voigt's averages, an upper bound. Neighbours are counted within 1.32 times the cation's usual distance to its three nearest anions, and their means are over the cations. The mean bond length averages each kind of bond's median. The formation energy is from the elements' crystals and molecules, whose runs had their own cutoff and k-meshes, with no correction. The electrons' responses are plain r²SCAN's. The spectrum is of independent electrons on a finer mesh, with the empty bands raised by HSE06's shift. Tauc's line is fitted where α is 30,000 to 200,000 per cm, and no gap is given where it ends well below the cells' lowest transitions. The index is at 633 nm, from ε∞ in a finite field, with that spectrum's dispersion.", "check_against_measurements": {"summary": "Against measurements on dense films and bulk glasses of oxides and oxynitrides, this method's mean error, and its root-mean-square error in a change, were: density 1% low and 5% (45 cases); Young's modulus 18% low and 21% (29 cases); index 1% high and 3% (34 cases); dielectric constant κ 3% low and 37% (76 cases); Tauc gap 13% low and 23% (31 cases, and 1 with no value). Over amorphous materials of all sorts, they were 1% high and 2% for 50 bond lengths, and 1% high and 13% for 53 coordination numbers. No formation energy or thermal conductivity was compared.", "properties": {"density": {"bar": "met", "least_change_taken_as_resolved": "12%"}, "Young's modulus": {"bar": "missed, with an error in a change of 21% (23% among films), against a bar of 11% and 64% for predicting no change", "least_change_taken_as_resolved": "26%"}, "refractive index": {"bar": "missed, with an error in a change of 4.1% among films, against a bar of 3.5% and 19% for predicting no change", "least_change_taken_as_resolved": "7%"}, "dielectric constant κ": {"bar": "missed, with an error in a change of 37% (45% among films), against a bar of 15% and 90% for predicting no change", "least_change_taken_as_resolved": "57%"}, "Tauc gap": {"bar": "missed, with an error in a change of 23%, against a bar of 9% and 39% for predicting no change", "least_change_taken_as_resolved": "26%"}, "mean bond length": {"bar": "missed, with an error in a change of 2.7% among films, against a bar of 2% and 22% for predicting no change", "least_change_taken_as_resolved": "4%"}, "mean coordination number": {"bar": "missed, with an error in a change of 13% (15% among films), against a bar of 10% and 69% for predicting no change", "least_change_taken_as_resolved": "17%"}}}, "caution": "Some of these results are doubtful; see the notes after them.", "atoms_in_the_cell": {"B": 8, "Mg": 4, "O": 64, "Si": 24}, "density_g_per_cm3": 2.201, "youngs_modulus_gpa": 56.238, "mean_coordination": 3.833, "mean_bond_length_angstrom": 1.618, "formation_energy_ev_per_atom": -2.865, "static_dielectric_constant": 4.302, "refractive_index": 1.478, "tauc_gap_ev": 7.309, "bulk_modulus_gpa": 29.516, "shear_modulus_gpa": 23.78, "electronic_dielectric_constant": 2.161, "hse06_gap_between_levels_at_gamma_ev": 6.384, "failures": [], "structure_from_the_learned_potential": {"cubic_cell_side_angstrom": 11.242, "positions_angstrom": {"B": [[8.718, 6.123, 9.742], [4.408, 9.503, 2.441], [0.248, 9.004, 4.674], [9.821, 2.888, 10.986], [10.605, 5.111, 10.918], [5.392, 4.901, 4.375], [0.041, 4.256, 6.78], [7.369, 6.933, 7.921]], "Mg": [[8.994, 5.603, 6.14], [6.301, 2.114, 5.16], [1.877, 2.109, 10.727], [6.215, 3.838, 7.191]], "O": [[9.978, 6.126, 10.267], [5.157, 1.924, 6.72], [2.386, 6.654, 6.084], [5.55, 9.228, 3.105], [1.183, 7.427, 9.544], [5.679, 0.92, 9.035], [11.152, 5.763, 6.788], [3.5, 0.196, 7.884], [4.458, 5.891, 7.391], [0.341, 8.171, 5.75], [5.646, 4.775, 3.035], [1.37, 2.061, 1.291], [0.911, 3.823, 5.712], [10.515, 8.809, 3.774], [4.569, 5.958, 4.727], [4.491, 8.233, 6.096], [8.06, 10.336, 3.531], [7.716, 2.474, 6.495], [8.7, 2.158, 11.058], [10.684, 3.411, 3.559], [0.724, 5.021, 10.837], [6.048, 1.862, 0.106], [7.779, 0.334, 1.312], [4.008, 10.793, 2.271], [1.924, 3.883, 3.244], [5.849, 3.58, 9.295], [9.947, 1.631, 7.835], [3.664, 2.314, 10.239], [1.302, 0.393, 6.435], [2.969, 5.507, 9.56], [0.623, 5.936, 4.253], [8.351, 7.118, 8.901], [7.385, 2.928, 2.038], [1.15, 10.006, 4.443], [9.016, 6.062, 4.348], [5.711, 10.469, 6.972], [5.497, 6.202, 9.737], [9.959, 7.11, 1.954], [10.906, 2.415, 10.233], [3.591, 2.012, 2.842], [7.358, 5.759, 7.221], [2.461, 9.281, 10.898], [7.668, 7.842, 2.929], [2.362, 6.797, 0.545], [9.751, 9.797, 1.519], [0.902, 8.666, 1.692], [7.984, 5.461, 1.965], [1.605, 9.816, 8.435], [5.902, 4.047, 5.261], [0.429, 3.659, 8.04], [5.796, 0.903, 3.839], [3.627, 7.982, 8.892], [9.909, 1.501, 5.252], [9.905, 0.9, 2.731], [7.877, 5.077, 10.018], [1.053, 1.38, 3.893], [6.934, 8.847, 5.295], [3.597, 8.506, 1.984], [9.863, 3.868, 6.485], [6.572, 8.029, 7.706], [1.218, 1.196, 8.862], [5.975, 4.587, 0.519], [9.923, 4.112, 0.309], [3.322, 0.253, 4.688]], "Si": [[4.318, 0.675, 3.415], [1.755, 0.162, 4.908], [0.69, 4.319, 4.184], [8.688, 6.581, 2.899], [9.281, 2.341, 6.514], [6.756, 4.438, 1.938], [4.136, 6.426, 8.894], [10.606, 8.574, 2.165], [8.88, 10.935, 2.286], [6.29, 4.879, 10.228], [10.589, 1.82, 3.838], [5.201, 2.128, 10.001], [0.823, 6.625, 5.737], [1.938, 0.067, 7.893], [7.461, 1.832, 0.835], [7.037, 9.083, 3.709], [1.767, 6.17, 10.417], [2.065, 2.396, 2.637], [11.192, 2.249, 8.638], [3.994, 6.69, 6.025], [2.224, 8.678, 9.399], [2.33, 8.353, 1.006], [5.048, 0.592, 7.576], [5.906, 8.928, 6.535]]}}, "structure_relaxed_by_dft": {"cubic_cell_side_angstrom": 11.239, "positions_angstrom": {"B": [[8.702, 6.111, 9.771], [4.421, 9.507, 2.443], [0.246, 9.018, 4.668], [9.832, 2.887, 11.005], [10.601, 5.11, 10.951], [5.398, 4.906, 4.378], [0.034, 4.264, 6.77], [7.358, 6.934, 7.94]], "Mg": [[8.975, 5.587, 6.121], [6.3, 2.123, 5.164], [1.863, 2.08, 10.721], [6.205, 3.824, 7.194]], "O": [[9.964, 6.118, 10.293], [5.155, 1.937, 6.723], [2.382, 6.632, 6.076], [5.567, 9.228, 3.099], [1.184, 7.422, 9.556], [5.675, 0.903, 9.03], [11.135, 5.771, 6.774], [3.499, 0.195, 7.865], [4.457, 5.894, 7.387], [0.372, 8.19, 5.743], [5.645, 4.767, 3.036], [1.368, 2.042, 1.293], [0.896, 3.83, 5.69], [10.512, 8.798, 3.766], [4.578, 5.966, 4.726], [4.482, 8.236, 6.096], [8.076, 10.326, 3.538], [7.712, 2.461, 6.497], [8.716, 2.144, 11.067], [10.672, 3.418, 3.534], [0.724, 5.026, 10.864], [6.062, 1.86, 0.091], [7.777, 0.332, 1.325], [4.023, 10.803, 2.267], [1.911, 3.903, 3.221], [5.83, 3.568, 9.291], [9.956, 1.635, 7.835], [3.655, 2.279, 10.246], [1.302, 0.414, 6.431], [2.971, 5.496, 9.558], [0.61, 5.955, 4.238], [8.307, 7.114, 8.95], [7.383, 2.928, 2.033], [1.118, 10.045, 4.424], [9.018, 6.026, 4.323], [5.71, 10.47, 6.954], [5.501, 6.193, 9.729], [9.964, 7.093, 1.945], [10.917, 2.438, 10.233], [3.593, 2.03, 2.85], [7.365, 5.76, 7.232], [2.469, 9.283, 10.903], [7.68, 7.835, 2.928], [2.383, 6.796, 0.547], [9.747, 9.785, 1.511], [0.905, 8.651, 1.693], [7.964, 5.47, 1.933], [1.608, 9.819, 8.439], [5.916, 4.053, 5.266], [0.433, 3.669, 8.03], [5.803, 0.912, 3.837], [3.625, 7.977, 8.892], [9.916, 1.507, 5.243], [9.917, 0.891, 2.727], [7.869, 5.047, 10.033], [1.06, 1.408, 3.894], [6.931, 8.837, 5.294], [3.596, 8.513, 2.001], [9.85, 3.866, 6.482], [6.56, 8.027, 7.705], [1.227, 1.203, 8.864], [5.948, 4.572, 0.517], [9.929, 4.103, 0.351], [3.323, 0.256, 4.677]], "Si": [[4.322, 0.688, 3.411], [1.753, 0.182, 4.903], [0.675, 4.337, 4.163], [8.69, 6.564, 2.88], [9.28, 2.332, 6.512], [6.745, 4.436, 1.929], [4.135, 6.42, 8.892], [10.605, 8.561, 2.158], [8.886, 10.926, 2.286], [6.28, 4.863, 10.226], [10.592, 1.828, 3.826], [5.194, 2.113, 9.995], [0.816, 6.635, 5.73], [1.936, 0.071, 7.889], [7.466, 1.826, 0.835], [7.048, 9.075, 3.709], [1.774, 6.162, 10.426], [2.067, 2.412, 2.631], [11.2, 2.26, 8.636], [3.986, 6.69, 6.021], [2.222, 8.678, 9.404], [2.339, 8.351, 1.013], [5.045, 0.592, 7.566], [5.902, 8.925, 6.532]]}}, "notes_on_the_results": {"known_limit": "Over the 6 cells of amorphous Si₆₈B₂₂Mg₁₀ oxide, 3 of the 48 B atoms have only two neighbours. The learned potential's fast quench often leaves such atoms, so boron's coordination here, and the properties that depend on it, needn't be a real glass's."}, "run_times": ["melt and quench on the learned potential PET-MAD-S 1.6 (with VASP's single points, to correct its pressure), 6 runs (100 to 103 atoms): 2,896 to 5,176 s each on 4 vCPUs (AMD EPYC, Intel Xeon).", "r²SCAN+rVV10 relaxation in VASP, 6 runs (100 to 103 atoms): 237 to 865 s each on 16 vCPUs (AMD EPYC).", "r²SCAN response to a field in VASP, 4 runs (100 to 101 atoms): 877 to 1,529 s each on 16 vCPUs (AMD EPYC).", "r²SCAN response to a field in VASP (again, by damped steps, as the Born charges had missed their sum rule), 2 runs (100 atoms): 1,401 to 1,420 s each on 16 vCPUs (AMD EPYC).", "r²SCAN+rVV10 force constants in VASP, 4 runs (100 to 101 atoms): 401 to 735 s each on 16 vCPUs (AMD EPYC).", "r²SCAN+rVV10 elastic constants in VASP, 6 runs (100 to 103 atoms): 669 to 1,370 s each on 16 vCPUs (AMD EPYC).", "HSE06 levels in VASP, 4 runs (100 to 101 atoms): 94 to 165 s each on 16 vCPUs (AMD EPYC, Intel Xeon).", "r²SCAN optical spectrum in VASP, 4 runs (100 to 101 atoms): 398 to 661 s each on 16 vCPUs (AMD EPYC, Intel Xeon)."]}